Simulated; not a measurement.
{"property": "hyperfine couplings of a paramagnetic defect, as ESR and ENDOR would see them", "host": "monoclinic HfO₂", "formula": "HfO2", "defect": "N on a site of O next to Ta on a site of Hf", "symbol": "N_O–Ta_Hf", "charge": 1, "spin_S": "1/2", "lies_on": "site 2 of O's 2 kinds (3 Hf at a mean 2.08 Å in the crystal)", "method": "Every coupling is calculated by DFT, and not measured, in the plane-wave PAW program VASP 6.6.1 (a patched build), with the tensors as in Szász, Hornos, Marsman and Gali (Phys. Rev. B 88, 075202). Each is under its method's name: the screened hybrid HSE06; DD-PBE0, an unscreened hybrid with a share of 1/ε∞ = 0.22 of exact exchange (with ε∞ from r²SCAN in our DFT code); the meta-GGA r²SCAN; or the GGA PBEsol. With less exact exchange a trapped carrier tends to spread further. The cell has 144 sites, on r²SCAN's lattice from our DFT code, with the Γ point alone, a cutoff of 400 eV and the PAW files Hf_sv, N, O and Ta_sv_GW. The starting structure and the spin came from an earlier search over sites, shapes and spins, in r²SCAN and HSE06 in our DFT code. HSE06 relaxed it at that spin, aiming at forces under 0.05 eV/Å. Each method was then made self-consistent at that one structure and spin, from HSE06's orbitals. The contact term includes VASP's perturbative term for the core's polarisation at N and O, which VASP finds with a GGA's potential in every method. It leaves out the frozen core's polarisation at Hf and Ta. No quadrupole coupling is given for Ta and Hf, as the field gradient there depends too much on the PAW file or on spin–orbit coupling. The calculation is scalar-relativistic, with no spin–orbit coupling, and so has no g shift and no orbital term. It has no vibrations either. Nuclear spins, moments and abundances are from EasySpin's table, after Stone (IAEA INDC(NDS)-0658 and 0650).", "lab_check": "For transition-metal guests' own nuclei, the method missed its check against 28 measured couplings: HSE06's median error in a coupling's size was 39%, with 8 within 30%. DD-PBE0's was 39%, r²SCAN's 51% and PBEsol's 48%. Even the 16 d³ and d⁵ ions of V to Fe, which have little orbital moment, were all too small in size in HSE06, by 30 to 57%. The 5 d⁷ and d⁸ ions of Co, Ni and Cu, whose orbital term is left out, were all too large, by 15 to 216%. For nuclei other than transition-metal guests' own, the method passed its check against 73 measured couplings of 45 centres: HSE06's median error in a coupling's size was 7%, with 65 within 30%. DD-PBE0's was 7%, r²SCAN's 10% and PBEsol's 19%. HSE06's median error in 16 measured quadrupole couplings' sizes was 8%, and 58 of 71 centres had the point group of their source's model. Signs weren't checked, and many of the measured values were read from abstracts or from others' tables. Another 8 measured centres have no finished calculation.", "known_error": "In tests in HSE06 on a few centres, the largest coupling of the atom with the most spin changed by up to 7% in a cell twice as large (5 centres, in SiC, AlN, Si₃N₄ and HfO₂), by up to 3% with a higher cutoff and finer grids (9 centres), and by under 1% when relaxed further (10). In the first two of those tests, weaker couplings changed by up to 11% and 6%. All of those were at the Γ point. For five more centres in smaller cells of InGaZnO₄, In₂O₃ and ZnO, three of them at a mean-value point, the higher cutoff and finer grids changed none by over 4%. In narrower gaps the spin reaches further, and the errors are larger: for Se⁺ in Si, in PBEsol, 512 sites on a mesh changed the nearest Si's coupling by about 20%, and a weaker one by over a factor of two. Each PAW file was tested on a few small radicals or free ions, against all-electron X2C in PySCF in the same functional, with the coupling's operator by our own code. Each isotope below has VASP's error in a for the worst test with s-like spin, and for the worst with pure p or d spin, whose a comes from polarisation alone, where there was such a test. Those errors are percentages of the all-electron HSE06 value, and a positive one lies on the side away from zero. With p or d spin, much of r²SCAN's and PBEsol's difference from HSE06 in a is this error in the core's treatment, so b and the atoms' spins compare the functionals more fairly. The field gradients weren't tested in that way. Quadrupole couplings of B, Zn, Ga, Ge and In may be somewhat off. Searching 61 defects again, with three times the random moves, found a lower state at 7 of their 183 stable charges (4%).", "definitions": "Couplings are for H = S·A·I, with the state's whole spin S, and include the sign of the isotope's magnetic moment. The isotropic part a is the contact term. The axial part b is half of the dipolar principal value of largest size, so an axial tensor has a + 2b along its axis and a − b across it. At g = 2, 28.0 MHz splits a line by 1 mT. Vzz is the electric field gradient's principal value of largest size, and η is |Vxx − Vyy|/|Vzz|. In the methods other than HSE06, b and Vzz are from the principal values whose axes lie nearest to HSE06's. An atom's spin is the net spin, in electrons, of all the space that is nearer to it than to any other atom, so a vacancy's is shared among its neighbours. The parts by angular momentum are those within its PAW sphere, which misses much of a diffuse orbital and can take in some of a neighbour's. Places are in Å from the defect's middle. They and the axes are in the Cartesian frame of the primitive cell below. A small v is a vacancy.", "notes": ["In the search this charge was never the lowest, at any Fermi level in the gap, so it would be seen only out of equilibrium, as after light or irradiation.", "No a is given in r²SCAN for Ta. In the other methods it may be well off too, through the PAW file. "], "structure_in_HSE06": {"atoms_as_element_x_y_z_spin": ["N -0.84 -0.55 -0.12 0.83", "Ta 0.84 0.55 0.12 -0.01", "O -0.37 1.91 0.79 0.06", "O 2.34 1.61 -0.83 0.00", "O 1.44 -0.89 1.47 0.00", "O 0.09 1.16 -1.74 0.00", "O 1.90 1.54 1.71 0.00", "Hf -2.15 -2.12 0.58 0.00", "O 1.81 -0.99 -1.07 0.02", "Hf -1.67 0.09 -2.08 -0.01", "O -3.21 -1.05 -1.08 0.01", "O -0.39 -3.14 0.81 0.02", "O -1.40 -1.46 2.47 0.01", "O -0.50 -1.43 -2.76 0.03", "O -2.74 1.61 -0.86 0.01"]}, "spin_on_all_atoms_by_element": {"HSE06": {"Hf": 0.0, "N": 0.83, "O": 0.18, "Ta": -0.01}, "DD-PBE0": {"Hf": 0.0, "N": 0.83, "O": 0.19, "Ta": -0.01}, "r²SCAN": {"Hf": -0.01, "N": 0.81, "O": 0.21, "Ta": -0.02}, "PBEsol": {"Hf": 0.0, "N": 0.73, "O": 0.28, "Ta": -0.01}}, "isotopes": {"¹⁴N": {"I": "1", "γ/2π_MHz/T": 3.078, "Q_barn": 0.02044, "natural_abundance_percent": 99.632, "tests_on_radicals": {"with s-like spin": {"all_electron_a_in_HSE06_MHz": 127, "VASP's_error_percent": {"HSE06": 2, "r²SCAN": 13, "PBEsol": 5}}, "with pure p spin": {"all_electron_a_in_HSE06_MHz": 26.2, "VASP's_error_percent": {"HSE06": 6, "r²SCAN": 67, "PBEsol": 22}}, "VASP's_error_in_b_in_HSE06_percent": 3}}, "¹⁸¹Ta": {"I": "7/2", "γ/2π_MHz/T": 5.163, "Q_barn": 3.17, "natural_abundance_percent": 99.988, "tests_on_radicals": {"with pure d spin": {"all_electron_a_in_HSE06_MHz": -978, "VASP's_error_percent": {"HSE06": 28, "r²SCAN": 41, "PBEsol": 19}}}}, "¹⁷O": {"I": "5/2", "γ/2π_MHz/T": -5.774, "Q_barn": -0.0256, "natural_abundance_percent": 0.038, "tests_on_radicals": {"with s-like spin": {"all_electron_a_in_HSE06_MHz": -275, "VASP's_error_percent": {"HSE06": 3, "r²SCAN": 15, "PBEsol": 6}}, "with pure p spin": {"all_electron_a_in_HSE06_MHz": -58.8, "VASP's_error_percent": {"HSE06": 5, "r²SCAN": 69, "PBEsol": 19}}, "VASP's_error_in_b_in_HSE06_percent": 2}}, "¹⁷⁷Hf": {"I": "7/2", "γ/2π_MHz/T": 1.728, "Q_barn": 3.37, "natural_abundance_percent": 18.6, "tests_on_radicals": {"with pure d spin": "none", "with s-like spin": {"all_electron_a_in_HSE06_MHz": 511, "VASP's_error_percent": {"HSE06": 10, "r²SCAN": 10, "PBEsol": 12}}, "VASP's_error_in_b_in_HSE06_percent": -7}}}, "about_the_shells": "No symmetry was imposed on the runs. The approximate point group has those of the crystal's operations that keep the nearby atoms within 0.07 Å (0.2 Å in a flexible network, if its bonds match), and the main spins and their couplings within 15%, in HSE06 or on a mesh if one was run. Spins and tensors are averaged over it, since the supercell and its k-point often have less symmetry than the defect. Where they split like nuclei by more than that, the group found is too low. A shell is the nuclei of one element that lie about as far from the defect's middle and whose principal values match within about 5% of the largest, by symmetry or by chance. Its values are their mean, and its place, neighbours and axis are those of one of them. Only the defect's own atoms, those with the most spin and the most strongly coupled are given, and none that lies nearly as close to the defect's image in the next cell. The values are for one frozen structure, whose spin can be gathered on fewer atoms than ESR finds. A real centre that hops or tunnels between like distortions shows their average, and one on another of the host's sites may differ.", "approximate_point_group": "C1", "shells": [{"nucleus": "¹⁴N", "count": 1, "role": "the defect's own and the one with the most spin in HSE06", "place_Å": "-0.84 -0.55 -0.12", "neighbours": "1 Ta at 2.02 Å and 2 Hf at 2.16 to 2.22 Å", "spin_on_each_atom": {"HSE06": 0.835, "DD-PBE0": 0.828, "r²SCAN": 0.81, "PBEsol": 0.731}, "spin_in_its_sphere_in_HSE06": {"s": 0.017, "p": 0.514}, "isotropic_a_MHz": {"HSE06": 19.0, "DD-PBE0": 18.2, "r²SCAN": 42.9, "PBEsol": 14.3}, "core's_part_of_a_in_HSE06_MHz": -36.9, "axial_b_MHz": {"HSE06": 36.3, "DD-PBE0": 36.2, "r²SCAN": 36.0, "PBEsol": 31.8}, "principal_values_in_HSE06_MHz": [91.7, -17.7, -17.0], "axis_of_b_in_HSE06": "-0.54 0.72 0.43", "quadrupole_coupling_eQVzz/h_MHz": {"HSE06": 6.21, "DD-PBE0": 6.2, "r²SCAN": 6.08, "PBEsol": 5.73}, "η_in_HSE06": 0.15}, {"nucleus": "¹⁸¹Ta", "count": 1, "role": "the defect's own", "place_Å": "0.84 0.55 0.12", "from_the_nearest_atom_with_the_most_spin_Å": 2.02, "neighbours": "6 O at 1.94 to 2.17 Å and 1 N at 2.02 Å", "spin_on_each_atom": {"HSE06": -0.013, "DD-PBE0": -0.013, "r²SCAN": -0.016, "PBEsol": -0.01}, "spin_in_its_sphere_in_HSE06": {"s": -0.019, "d": -0.018, "f": 0.005}, "isotropic_a_MHz": {"HSE06": -74.5, "DD-PBE0": -72.1, "PBEsol": -68.3}, "axial_b_MHz": {"HSE06": -3.36, "DD-PBE0": -3.31, "r²SCAN": -3.44, "PBEsol": -2.48}, "principal_values_in_HSE06_MHz": [-81.3, -73.2, -69.1], "axis_of_b_in_HSE06": "0.80 0.54 -0.26"}, {"nucleus": "¹⁷O", "count": 1, "place_Å": "-0.37 1.91 0.79", "from_the_nearest_atom_with_the_most_spin_Å": 2.66, "neighbours": "1 Ta at 1.94 Å and 2 Hf at 2.14 to 2.22 Å", "spin_on_each_atom": {"HSE06": 0.059, "DD-PBE0": 0.06, "r²SCAN": 0.064, "PBEsol": 0.076}, "spin_in_its_sphere_in_HSE06": {"s": 0.002, "p": 0.051}, "isotropic_a_MHz": {"HSE06": -14.9, "DD-PBE0": -14.4, "r²SCAN": -17.8, "PBEsol": -11.3}, "core's_part_of_a_in_HSE06_MHz": 8.44, "axial_b_MHz": {"HSE06": -10.1, "DD-PBE0": -10.2, "r²SCAN": -10.9, "PBEsol": -12.1}, "principal_values_in_HSE06_MHz": [-35.1, -5.12, -4.55], "axis_of_b_in_HSE06": "0.50 0.87 0.02", "quadrupole_coupling_eQVzz/h_MHz": {"HSE06": -1.51, "DD-PBE0": -1.48, "r²SCAN": -1.39, "PBEsol": -1.35}, "η_in_HSE06": 0.59}, {"nucleus": "¹⁷⁷Hf", "count": 1, "place_Å": "-2.15 -2.12 0.58", "from_the_nearest_atom_with_the_most_spin_Å": 2.16, "neighbours": "6 O at 2.05 to 2.24 Å and 1 N at 2.16 Å", "spin_on_each_atom": {"HSE06": 0.002, "DD-PBE0": 0.003, "r²SCAN": 0.0, "PBEsol": 0.003}, "spin_in_its_sphere_in_HSE06": {"s": -0.001, "d": -0.002}, "isotropic_a_MHz": {"HSE06": -19.4, "DD-PBE0": -19.0, "r²SCAN": -22.0, "PBEsol": -15.8}, "axial_b_MHz": {"HSE06": 1.24, "DD-PBE0": 1.24, "r²SCAN": 1.19, "PBEsol": 1.04}, "principal_values_in_HSE06_MHz": [-21.4, -19.9, -16.9], "axis_of_b_in_HSE06": "-0.49 0.49 0.72"}, {"nucleus": "¹⁷O", "count": 1, "place_Å": "-0.50 -1.43 -2.76", "from_the_nearest_atom_with_the_most_spin_Å": 2.8, "neighbours": "3 Hf at 2.03 to 2.16 Å", "spin_on_each_atom": {"HSE06": 0.028, "DD-PBE0": 0.029, "r²SCAN": 0.032, "PBEsol": 0.04}, "spin_in_its_sphere_in_HSE06": {"s": 0.001, "p": 0.024}, "isotropic_a_MHz": {"HSE06": -9.57, "DD-PBE0": -9.37, "r²SCAN": -11.3, "PBEsol": -8.07}, "core's_part_of_a_in_HSE06_MHz": 3.87, "axial_b_MHz": {"HSE06": -4.83, "DD-PBE0": -4.94, "r²SCAN": -5.55, "PBEsol": -6.43}, "principal_values_in_HSE06_MHz": [-19.2, -4.88, -4.6], "axis_of_b_in_HSE06": "-0.15 -0.07 0.99", "quadrupole_coupling_eQVzz/h_MHz": {"HSE06": 0.9, "DD-PBE0": 0.87, "r²SCAN": 0.78, "PBEsol": 0.78}, "η_in_HSE06": 0.87}, {"nucleus": "¹⁷⁷Hf", "count": 1, "place_Å": "-1.67 0.09 -2.08", "from_the_nearest_atom_with_the_most_spin_Å": 2.22, "neighbours": "6 O at 2.03 to 2.24 Å and 1 N at 2.22 Å", "spin_on_each_atom": {"HSE06": -0.006, "DD-PBE0": -0.006, "r²SCAN": -0.008, "PBEsol": -0.005}, "spin_in_its_sphere_in_HSE06": {"p": -0.001, "d": -0.008}, "isotropic_a_MHz": {"HSE06": -15.9, "DD-PBE0": -15.6, "r²SCAN": -17.5, "PBEsol": -13.6}, "axial_b_MHz": {"HSE06": -0.61, "DD-PBE0": -0.6, "r²SCAN": -0.66, "PBEsol": -0.43}, "principal_values_in_HSE06_MHz": [-17.1, -15.5, -15.1], "axis_of_b_in_HSE06": "0.38 -0.56 0.74"}, {"nucleus": "¹⁷O", "count": 1, "place_Å": "1.81 -0.99 -1.07", "from_the_nearest_atom_with_the_most_spin_Å": 2.85, "neighbours": "1 Ta at 2.17 Å and 3 Hf at 2.18 to 2.29 Å", "spin_on_each_atom": {"HSE06": 0.021, "DD-PBE0": 0.022, "r²SCAN": 0.023, "PBEsol": 0.026}, "spin_in_its_sphere_in_HSE06": {"s": 0.001, "p": 0.017}, "isotropic_a_MHz": {"HSE06": -7.78, "DD-PBE0": -7.58, "r²SCAN": -8.62, "PBEsol": -5.64}, "core's_part_of_a_in_HSE06_MHz": 2.76, "axial_b_MHz": {"HSE06": -3.71, "DD-PBE0": -3.76, "r²SCAN": -4.08, "PBEsol": -4.19}, "principal_values_in_HSE06_MHz": [-15.2, -4.14, -4.01], "axis_of_b_in_HSE06": "0.97 0.01 -0.25", "quadrupole_coupling_eQVzz/h_MHz": {"HSE06": -1.7, "DD-PBE0": -1.69, "r²SCAN": -1.64, "PBEsol": -1.61}, "η_in_HSE06": 0.58}, {"nucleus": "¹⁷O", "count": 1, "place_Å": "-0.39 -3.14 0.81", "from_the_nearest_atom_with_the_most_spin_Å": 2.79, "neighbours": "3 Hf at 2.05 to 2.13 Å", "spin_on_each_atom": {"HSE06": 0.024, "DD-PBE0": 0.025, "r²SCAN": 0.029, "PBEsol": 0.038}, "spin_in_its_sphere_in_HSE06": {"s": 0.001, "p": 0.02}, "isotropic_a_MHz": {"HSE06": -6.4, "DD-PBE0": -6.26, "r²SCAN": -8.15, "PBEsol": -5.26}, "core's_part_of_a_in_HSE06_MHz": 3.32, "axial_b_MHz": {"HSE06": -4.2, "DD-PBE0": -4.33, "r²SCAN": -5.01, "PBEsol": -6.0}, "principal_values_in_HSE06_MHz": [-14.8, -2.3, -2.12], "axis_of_b_in_HSE06": "0.20 0.82 -0.53", "quadrupole_coupling_eQVzz/h_MHz": {"HSE06": 0.62, "DD-PBE0": 0.61, "r²SCAN": 0.61, "PBEsol": 0.67}, "η_in_HSE06": 0.91}], "agreement_between_methods": {"about": "Each is against HSE06. The overlap is 1 − Σ|s − s′|/Σ(|s| + |s′|) over all atoms, and is 1 where their spins are the same. The counts and the mean are over the shells above that have a principal value of 5 MHz or more in HSE06, and the mean is of the changes' sizes, in the principal value whose axis lies nearest to that of HSE06's largest. DD-PBE0 has nearly HSE06's share of exact exchange in this host, so their agreement is little test.", "DD-PBE0": {"overlap_of_the_atoms'_spins": 0.99, "shells_with_the_same_sign_of_a": "8 of 8", "same_strongest_shell": true, "mean_change_in_the_largest_principal_value_percent": 1}, "r²SCAN": {"overlap_of_the_atoms'_spins": 0.97, "shells_with_the_same_sign_of_a": "7 of 7", "same_strongest_shell": true, "mean_change_in_the_largest_principal_value_percent": 16}, "PBEsol": {"overlap_of_the_atoms'_spins": 0.9, "shells_with_the_same_sign_of_a": "8 of 8", "same_strongest_shell": true, "mean_change_in_the_largest_principal_value_percent": 12}}, "host_crystal": {"space_group": "P2_1/c", "primitive_cell_Å": ["5.1136 0.0000 -0.0068", "0.0000 5.1816 0.0000", "-0.8647 0.0000 5.2237"], "supercell_matrix": [[-1, 2, -1], [1, 2, 1], [2, -1, -1]], "nearest_image_Å": 12.4}, "run_times": ["a rough start in PBEsol or PBEsol+U, an HSE06 relaxation, and the couplings in HSE06 and then in the three other methods, in VASP (144 atoms): 8,443 s on 16 vCPUs (AMD EPYC)."]}